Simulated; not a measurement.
{"formula": "LaSbO4", "space_group": "C2/c", "property": "elastic stiffness", "method": {"name": "r²SCAN, from the stresses under strains of about 1% with the atoms relaxed, at 0 K", "program": "dft", "known_error": "In our tests of r²SCAN on semiconductors and insulators without moments, the bulk modulus was typically 6% from the measured one (167 crystals), and the shear modulus 4%, mostly too high (57)."}, "notes": ["The constants are the independent ones, in Voigt's notation, with x along a and y in the plane of a and b.", "The first three moduli are a polycrystal's, as Hill's means of Reuss's and Voigt's bounds, and they give the sound speeds and the Debye temperature. The hydrostatic bulk modulus is a single crystal's, in the limit of zero pressure. The minimum conductivity is Cahill's estimate of what vibrations alone would carry in the same solid fully disordered, at high temperature, and isn't the crystal's.", "An elastically stable crystal can still have unstable vibrations.", "The values leave out spin–orbit coupling.", "The remaining notes are on the crystal's structure and ground state.", "The gap in r²SCAN is typically 20 to 30% too narrow, by our tests."], "caution": "The crystal's structure or ground state is in some doubt; see the notes after the results.", "structure": {"cell": {"a": 7.2, "b": 11.349, "c": 5.107, "beta": 126.56}, "sites": [["La", "4e", 0, 0.1436, 0.25], ["Sb", "4e", 0, 0.587, 0.25], ["O", "8f", 0.1506, 0.2959, 0.664], ["O", "8f", 0.2143, 0.4666, 0.2128]], "relaxed_in": "r²SCAN", "starting_structure": "a calculated one from the Alexandria database"}, "values": {"bulk_modulus_GPa": 135, "shear_modulus_GPa": 64.8, "young_modulus_GPa": 168, "poisson_ratio": 0.29, "elastically_stable": true, "elastic_constants_GPa": {"C11": 278, "C12": 73.0, "C13": 110, "C22": 178, "C23": 99.0, "C33": 227, "C44": 75.3, "C55": 70.2, "C66": 57.0, "C15": -0.4, "C25": -0.5, "C35": -26.3, "C46": -11.3}, "density_g_per_cm3": 6.43, "hydrostatic_bulk_modulus_GPa": 132, "bulk_modulus_bounds_GPa": [132, 139], "shear_modulus_bounds_GPa": [62.3, 67.3], "universal_anisotropy_index": 0.45, "bulk_over_shear_modulus": 2.09, "young_moduli_along_x_y_z_GPa": [219, 131, 143], "linear_compressibilities_along_x_y_z_per_TPa": [1.83, 3.77, 1.97], "longitudinal_sound_speed_km_per_s": 5.87, "transverse_sound_speed_km_per_s": 3.17, "mean_sound_speed_km_per_s": 3.54, "debye_temperature_K": 438, "minimum_lattice_thermal_conductivity_W_per_m_K": 1.2}, "ground_state": {"method": "r²SCAN", "program": "dft", "energy_above_hull_meV_per_atom": 43, "magnetic_order": "none"}, "notes_on_the_results": {"notes": ["The remaining notes are on the crystal's structure and ground state.", "The crystal lies 43 meV per atom above another structure of this formula, one from the Materials Project in space group P2_1/c."]}, "run_times": {"this_property": ["r²SCAN relaxation in a fixed cell for the elastic constants, 9 runs (12 atoms, 120 k-points): from 5 s (1 step) to 25 s (6 steps) on 16 vCPUs (Intel Xeon), summing to 2.2 min."]}}